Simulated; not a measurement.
{"formula": "BaZnSbF", "space_group": "P4/nmm", "property": "electric field gradients and quadrupole couplings", "method": {"name": "r²SCAN", "program": "dft", "known_error": "In our tests on 74 crystals, 83 quadrupole couplings of various elements lay typically 10% from the measured ones, and within 25% four times in five, though small ones can be far off."}, "notes": ["The gradients are for atoms at rest. Vzz is the tensor's principal value of largest size. A coupling is the size of eQVzz/h, for the isotope's tabulated quadrupole moment Q (Stone, IAEA, INDC(NDS)-0833, 2021).", "Spin–orbit coupling is left out, which can move the gradients at and beside Sb. In our tests it moved some heavy elements' by next to nothing, and Bi's in Bi₂Se₃ by over half."], "caution": "Some of these results are doubtful; see the notes after them.", "structure": {"origin_choice": 2, "cell": {"a": 4.446, "c": 9.798}, "sites": [["Ba", "2c", 0.25, 0.25, 0.351], ["Zn", "2a", 0.75, 0.25, 0], ["Sb", "2c", 0.25, 0.25, 0.8351], ["F", "2b", 0.75, 0.25, 0.5]], "relaxed_in": "r²SCAN", "starting_structure": "a measured one from the Crystallography Open Database"}, "values": {"sites": {"Ba": {"Vzz_1e21_V_per_m2": 3.88, "asymmetry": 0.0, "isotope": "137Ba", "quadrupole_coupling_size_MHz": 22.1, "highest_NQR_line_MHz": 11.1}, "Zn": {"Vzz_1e21_V_per_m2": -1.27, "asymmetry": 0.0, "isotope": "67Zn", "quadrupole_coupling_size_MHz": 3.75, "highest_NQR_line_MHz": 1.13}, "Sb": {"Vzz_1e21_V_per_m2": -3.71, "asymmetry": 0.0, "Vzz_axis": "along c", "isotope": "121Sb", "quadrupole_coupling_size_MHz": 48.8, "highest_NQR_line_MHz": 14.6}, "F": {"Vzz_1e21_V_per_m2": 0.05, "asymmetry": 0.0}}}, "ground_state": {"method": "r²SCAN", "program": "dft", "energy_above_hull_meV_per_atom": 0, "magnetic_order": "none"}, "notes_on_the_results": {"notes": ["At Sb, a coarser mesh of k-points changes the gradient by 6%.", "By Löwdin's projections, Sb's p orbital along the axis of Vzz holds 1.50 electrons, and the two across it 1.44 each on average. These counts move charge from anions to cations, so they compare only between sites with like neighbours, and to about 0.03 electron. So small an imbalance says little about the gradient.", "At Ba, Zn and F, a coarser mesh of k-points may change the gradient by up to a quarter, or by 0.04 × 10²¹ V/m² where it is small.", "The remaining notes are on the crystal's structure and ground state.", "The ground state's bands, in r²SCAN, touch or overlap only slightly, and that functional can close a real gap."]}, "run_times": {"this_property": ["r²SCAN single point with electric field gradients (8 atoms, 1,944 k-points): 19 s on 16 vCPUs (AMD EPYC).", "r²SCAN single point with electric field gradients (8 atoms, 968 k-points): 25 s on 4 vCPUs (Intel Xeon).", "r²SCAN single point (8 atoms, 486 k-points): 10 s on 4 vCPUs (AMD EPYC).", "Together these used 7.4 vCPU-minutes."]}}